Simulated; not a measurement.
{"formula": "C14H18Cl2N2Pd", "space_group": "P-1", "property": "effective masses", "method": {"name": "r²SCAN+rVV10 without spin–orbit coupling or phonons, as the bare bands' conductivity masses, averaged over each edge's carriers at 300 K", "program": "The DFT code and BoltzTraP2 26.3.1"}, "notes": ["A carrier's mass is the harmonic mean over directions.", "The distance to the next band is the least at one k-point, among the states within 0.1 eV of the edge.", "A density-of-states mass gives the effective density of states at 300 K, and can lie under the conductivity mass where a band isn't parabolic.", "Values are capped at 50 mₑ. A heavier mass is only rough, and the interpolation's noise can make it far too light.", "Coordinates of k are in the reciprocal axes of the conventional cell.", "The remaining notes are on the crystal's structure and ground state.", "In a crystal of molecules, the gap in r²SCAN+rVV10 was typically 35 to 45% narrower than by G₀W₀ in our tests."], "caution": "Some of these results are doubtful; see the notes after them.", "values": {"electron_mass_mₑ": 12, "electron_masses_by_direction_mₑ": {"along c": 4.5, "at 27° from [110]": 49, "at 11° from [1−10]": "over 50"}, "electron_density_of_states_mass_mₑ": 12, "effective_density_of_conduction_states_at_300_K_per_cm3": 1e+21, "conduction_bottom_at": "near k = (0.37, 0.2, −0.5)", "distance_to_the_next_conduction_band_eV": 0.12, "hole_mass_mₑ": 43, "hole_masses_by_direction_mₑ": {"at 7° from b": 21, "at 14° from [101]": 47, "at 12° from [10−1]": "over 50"}, "hole_density_of_states_mass_mₑ": 17, "effective_density_of_valence_states_at_300_K_per_cm3": 1.7e+21, "valence_top_at": "zone-boundary point k = (−0.5, 0.5, 0.5)", "distance_to_the_next_valence_band_eV": 0.22}, "structure": {"cell": {"a": 7.21, "b": 7.012, "c": 8.383, "alpha": 98.19, "beta": 114.31, "gamma": 104.06}, "sites": [["N", "2i", 0.1715, 0.1453, 0.8868], ["H", "2i", 0.1185, 0.3165, 0.5234], ["H", "2i", 0.204, 0.6314, 0.5042], ["H", "2i", 0.2021, 0.7868, 0.2521], ["H", "2i", 0.2352, 1.0243, 0.3792], ["H", "2i", 0.2335, 0.8682, 0.6348], ["H", "2i", 0.3093, 0.6803, 0.0229], ["H", "2i", 0.4406, 0.842, 0.5816], ["H", "2i", 0.4528, 0.1512, 0.0988], ["H", "2i", 0.4826, 0.5951, 0.3195], ["Pd", "1a", 0, 0, 0], ["C", "2i", 0.0743, 0.1923, 0.7291], ["C", "2i", 0.1657, 0.8593, 0.3552], ["C", "2i", 0.1978, 0.2843, 0.6523], ["C", "2i", 0.2659, 0.7967, 0.5291], ["C", "2i", 0.3865, 0.1906, 0.9714], ["C", "2i", 0.42, 0.3302, 0.7384], ["C", "2i", 0.4828, 0.7166, 0.0981], ["Cl", "2i", 0.0757, 0.312, 0.1919]], "relaxed_in": "r²SCAN+rVV10", "starting_structure": "a measured one from the Crystallography Open Database"}, "ground_state": {"method": "r²SCAN+rVV10", "program": "dft", "energy_above_hull_meV_per_atom": 161, "magnetic_order": "none"}, "notes_on_the_results": {"notes": ["Electrons, whose edge lies at a point near k = (0.37, 0.2, −0.5): 4.50 mₑ along c, 48.9 at 27° from [110] and 100 at 11° from [1−10], with a harmonic mean of 11.9. Their density-of-states mass, with all bands and valleys, is 11.7 mₑ. At the edge's own wavevector, the next band lies 0.45 eV higher. Among the states within 0.1 eV of the edge, that vertical distance falls to about 0.12 eV.", "Holes, whose edge lies at the zone-boundary point k = (−0.5, 0.5, 0.5): 21.4 mₑ at 7° from b, 47.1 at 14° from [101] and 860 at 12° from [10−1], with a harmonic mean of 43.3. Their density-of-states mass, with all bands and valleys, is 16.5 mₑ. At the edge's own wavevector, the next band lies 0.27 eV lower. Among the states within 0.1 eV of the edge, that vertical distance falls to about 0.22 eV.", "HSE06 puts the conduction bottom at zone-boundary point k = (−0.5, 0.5, 0.5), so the electrons' masses may differ from these.", "The remaining notes are on the crystal's structure and ground state.", "Its volume ends 7% smaller and its cell's b ends 7% shorter than in the measured structure from which it began. The calculation leaves out thermal and zero-point expansion."], "on_the_method": {"known_error": "We have no test on crystals of molecules or on bands as narrow as its electrons' and holes', whose masses depend strongly on the functional, and whose real carriers often hop as small polarons."}}, "run_times": {"this_property": ["r²SCAN+rVV10 single point with band energies, 5 runs (37 atoms, 36 k-points): from 13 s (bands at 1 k-point) to 30 s (bands at 320 k-points) on 16 vCPUs (Intel Xeon), summing to 1.9 min.", "BoltzTraP2, band interpolation and Boltzmann transport (37 atoms, 5 bands, 336 irreducible k-points): 3 s on 4 vCPUs (AMD EPYC).", "Together these used 31 vCPU-minutes."]}}